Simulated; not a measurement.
{"formula": "Ni3Pt7", "space_group": "P-1", "property": "orbital make-up of the electronic states", "method": {"name": "r²SCAN, with Löwdin's projections of the states", "program": "our DFT code", "known_error": "In our tests on 61 crystals, our DFT code and VASP agreed within 0.05 eV on a centre and 1 point on a share nine times in ten, but another choice of orbitals often changes a share by 10 to 60% of itself, and typically moves a centre by 0.1 eV, or by 0.3 for an early metal's d and 0.7 for a metal's p."}, "notes": ["Our DFT code projects the states on free atoms' orbitals, made orthogonal by Löwdin's method, and our own script averages over energy, so counts and shares are approximate.", "A shell's centre is the mean energy of the middle 80% of its filled states, over all its element's atoms, and its marks are the means around their 10% and 90% points. Its count includes its share of the bonds, so a formally empty shell has one too.", "Energies are from the Fermi level, and states are counted down to −12 eV. A shell may have gaps between its marks, so its centre is a mean and needn't be a level. Weight in a distant band can pull a mark far out, and the centre too.", "Densities of states are of both spins, and are converged to about 5%, except beside narrow peaks and in dips. Those at the Fermi level are averaged over about 0.1 eV, so beside a steep edge they take in its tail.", "The rest of the states lies in shells that aren't named, such as most elements' outer s, or in no orbital, as between the atoms. Most metals' empty p shells aren't projected on, so their neighbours' counts and shares take in part of that weight.", "These states are calculated without spin–orbit coupling, which would split Pt 5d.", "The remaining notes are on the crystal's structure and ground state.", "r²SCAN can give a metal moments that are too large, or that the real one lacks, and can choose the wrong order."], "structure": {"cell": {"a": 4.701, "b": 7.21, "c": 9.005, "alpha": 106.45, "beta": 101.19, "gamma": 95.75}, "sites": [["Ni", "2i", 0.0248, 0.1025, 0.2737], ["Ni", "2i", 0.0775, 0.2995, 0.8241], ["Ni", "2i", 0.1775, 0.7042, 0.925], ["Pt", "2i", 0.1155, 0.4953, 0.3634], ["Pt", "2i", 0.2189, 0.8997, 0.4685], ["Pt", "2i", 0.2609, 0.0999, 0.0146], ["Pt", "2i", 0.3231, 0.2993, 0.5751], ["Pt", "2i", 0.3511, 0.497, 0.1112], ["Pt", "2i", 0.4273, 0.7061, 0.6827], ["Pt", "2i", 0.463, 0.8944, 0.2163]], "relaxed_in": "r²SCAN", "starting_structure": "a calculated one from the Alexandria database"}, "values": {"filled_shells": {"Ni 3d": {"electrons_per_atom": 8.7, "centre_eV": -2.22, "lower_mark_eV": -4.4, "upper_mark_eV": -0.7}, "Pt 5d": {"electrons_per_atom": 9.0, "centre_eV": -3.54, "lower_mark_eV": -6.1, "upper_mark_eV": -0.8}}, "states_at_the_fermi_level_per_eV_per_atom": 0.97, "mean_states_per_eV_per_atom_in_ranges_from_the_fermi_level": {"−1.5 to 0 eV": 1.41, "−0.3 to 0 eV": 1.05, "0 to 0.3 eV": 0.88, "0 to 1.5 eV": 0.61}, "shares_at_the_fermi_level_percent": {"Pt 5d": 62, "Ni 3d": 31, "the rest": 8}, "states_at_the_fermi_level_per_eV_per_atom_of_its_element": {"Ni 3d": 1.0, "Pt 5d": 0.85}}, "ground_state": {"method": "r²SCAN", "program": "our DFT code", "energy_above_hull_meV_per_atom": 39, "magnetic_order": "ferromagnetic"}, "notes_on_the_results": {"notes": ["Within 1.5 eV of the Fermi level the density of states, per eV and atom and averaged over about 0.1 eV, is highest (1.73) at the lower end of that range. Within 1.5 eV of the Fermi level it is lowest (0.28) at the upper end of that range.", "The remaining notes are on the crystal's structure and ground state.", "Another structure of this formula, one from Alexandria in space group C2/m, lies 17 meV per atom below the crystal."]}, "run_times": {"this_property": ["Our DFT code, r²SCAN single point with density of states (20 atoms, 200 k-points, 1,200-point k-mesh for the density of states, spin-polarised): 16 min on 16 vCPUs (Intel Xeon)."]}}